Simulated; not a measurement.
{"formula": "Mg5InSn6", "space_group": "Immm", "property": "Mössbauer parameters", "of": {"nucleus": "119Sn"}, "method": {"name": "r²SCAN", "program": "dft", "known_error": "In our tests its isomer shifts missed 27 measured ones by 0.12 mm/s on average, and its splittings were typically a quarter off, and too large for tin(II)."}, "notes": ["The parameters are for atoms at rest. Velocities are for the γ ray of 23.87 keV. The splitting has the sign of eQVzz, for the excited level's tabulated quadrupole moment Q of −132 mb (Stone, IAEA, INDC(NDS)-0833, 2021). A site's number counts its element's sites in the structure's order.", "The isomer shift is against CaSnO₃ or SnO₂, from the density at the nucleus by a straight line that is fitted to the measured shifts of 27 sites. How well it ranks similar crystals hasn't been tested.", "Spin–orbit coupling is left out, which can move the gradients at and beside In and Sn. In our tests it moved some heavy elements' by next to nothing, and Bi's in Bi₂Se₃ by over half.", "Where the asymmetry is near 1, the signs and Vzz's axis say little.", "The remaining notes are on the crystal's structure and ground state.", "r²SCAN puts grey tin, the reference for Sn, about 0.1 eV per atom too far below white tin, the metal (against the real difference in Mehl et al., arXiv:2010.07168). So a metal's formation energy can be about 0.1 eV too high for each Sn atom, as our fit to measured intermetallics also finds, with a wide scatter. That changes its energy above the hull only where elemental Sn is a competing phase."], "structure": {"cell": {"a": 4.836, "b": 8.728, "c": 13.664}, "sites": [["Mg", "2a", 0, 0, 0], ["Mg", "4i", 0, 0, 0.3428], ["Mg", "4j", 0.5, 0, 0.1738], ["In", "2d", 0.5, 0, 0.5], ["Sn", "4h", 0, 0.2662, 0.5], ["Sn", "8l", 0, 0.2411, 0.1695]], "relaxed_in": "r²SCAN", "starting_structure": "a calculated one from the Alexandria database"}, "values": {"sites": {"Sn1": {"isomer_shift_mm_per_s": 2.55, "quadrupole_splitting_mm_per_s": -0.78, "Vzz_1e21_V_per_m2": 8.34, "asymmetry": 0.93, "Vzz_axis": "along a"}, "Sn2": {"isomer_shift_mm_per_s": 2.52, "quadrupole_splitting_mm_per_s": 0.86, "Vzz_1e21_V_per_m2": -10.3, "asymmetry": 0.24, "Vzz_axis": "at 28° to its shortest bond (to Mg)"}}, "mean_isomer_shift_mm_per_s": 2.53}, "ground_state": {"method": "r²SCAN", "program": "dft", "energy_above_hull_meV_per_atom": 122, "magnetic_order": "none"}, "notes_on_the_results": {"notes": ["At Sn1, a coarser mesh of k-points changes the quadrupole splitting by 0.04 mm/s.", "By Löwdin's projections, Sn1's valence shell holds 1.72 s and 3.07 p electrons, of which the p orbital along the axis of Vzz holds 0.88 electrons, and the two across it 1.09 each on average; Sn2's valence shell holds 1.71 s and 3.14 p electrons, of which the p orbital along the axis of Vzz holds 1.25 electrons, and the two across it 0.95 each on average. These counts move charge from anions to cations, so they compare only between sites with like neighbours, and to about 0.03 electron. In our tests such counts followed large changes of a gradient, but not always those of about 10%. In a few test crystals an s electron was worth about +3.6 mm/s of shift, and a p electron −0.4.", "The remaining notes are on the crystal's structure and ground state.", "The crystal's relaxation began in space group C2/m with 12 atoms in the primitive cell, and ended within 0.03 Å of the higher symmetry of space group Immm."]}, "run_times": {"this_property": ["r²SCAN single point with electric field gradients, 2 runs (12 atoms): 9 s (324 k-points) and 16 s (675 k-points) on 16 vCPUs (AMD EPYC).", "r²SCAN single point (12 atoms, 300 k-points): 38 s on 4 vCPUs (AMD EPYC).", "Together these used 9.2 vCPU-minutes."]}}